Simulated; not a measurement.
{"formula": "La2Mo2O7", "space_group": "I4_1/a", "property": "electric field gradients and quadrupole couplings", "method": {"name": "r²SCAN+U (U = 2.7 eV on Mo)", "program": "dft", "known_error": "In our tests on 74 crystals, none a known magnet or with a U, 83 quadrupole couplings lay typically 10% from the measured ones, but small ones can be far off, and in four salts with nearly degenerate d orbitals Fe's Mössbauer splittings were mostly 1.6 to 3 times too large."}, "notes": ["The gradients are for atoms at rest. Vzz is the tensor's principal value of largest size. A coupling is the size of eQVzz/h, for the isotope's tabulated quadrupole moment Q (Stone, IAEA, INDC(NDS)-0833, 2021). A site's number counts its element's sites in the structure's order.", "The gradients are those of the magnetic state, whose order, uneven filling of the orbitals or slight distortion can give a site a gradient or an asymmetry that the structure's symmetry forbids. Where it makes a site's atoms differ, the largest is given. An NQR line leaves out the hyperfine field of that order, which would split it.", "The remaining notes are on the crystal's structure and ground state.", "The gap in r²SCAN+U may be too narrow, but a U on Mo or W can also open a gap in a crystal that is really a metal.", "r²SCAN+U can choose the wrong magnetic order, or give one to a crystal that really has none.", "With a U, an order of the d orbitals can distort a crystal far more than it really does."], "caution": "Some of these results are doubtful; see the notes after them.", "values": {"sites": {"La": {"Vzz_1e21_V_per_m2": -17.7, "asymmetry": 0.48, "Vzz_axis": "towards a neighbouring O", "isotope": "139La", "quadrupole_coupling_size_MHz": 88.3, "highest_NQR_line_MHz": 18.5}, "Mo": {"Vzz_1e21_V_per_m2": 9.89, "asymmetry": 0.8, "isotope": "95Mo", "quadrupole_coupling_size_MHz": 5.26, "highest_NQR_line_MHz": 1.44}, "O1": {"Vzz_1e21_V_per_m2": 0.069, "asymmetry": 0.0, "isotope": "17O", "quadrupole_coupling_size_MHz": 0.043, "highest_NQR_line_MHz": 0.013}, "O2": {"Vzz_1e21_V_per_m2": 2.72, "asymmetry": 0.36, "isotope": "17O", "quadrupole_coupling_size_MHz": 1.68, "highest_NQR_line_MHz": 0.493}, "O3": {"Vzz_1e21_V_per_m2": 2.52, "asymmetry": 0.92, "isotope": "17O", "quadrupole_coupling_size_MHz": 1.56, "highest_NQR_line_MHz": 0.418}}}, "structure": {"origin_choice": 2, "cell": {"a": 7.515, "c": 10.624}, "sites": [["La", "8c", 0, 0, 0], ["Mo", "8d", 0, 0, 0.5], ["O", "4a", 0, 0.25, 0.125], ["O", "8e", 0, 0.25, 0.4219], ["O", "16f", 0.204, 0.0441, 0.6319]], "relaxed_in": "r²SCAN+U (U = 2.7 eV on Mo)", "starting_structure": "a calculated one from the Alexandria database"}, "ground_state": {"method": "r²SCAN+U", "program": "dft", "energy_above_hull_meV_per_atom": 0, "magnetic_order": "ferromagnetic"}, "notes_on_the_results": {"notes": ["Where the asymmetry is near 1, Vzz's sign and axis say little.", "The remaining notes are on the crystal's structure and ground state.", "The crystal's relaxation began in space group Fd-3m with 22 atoms in the primitive cell, and didn't keep that symmetry.", "The gap depends on the magnetic order: on the k-points of the final runs in r²SCAN+U, an order with opposed spins at +16.7 meV per Mo has a gap about 0.3 eV wider than the given order's.", "The electrons with a U may settle in several states, and this is the lowest that a search found in this cell."]}, "run_times": {"this_property": ["r²SCAN+U single point with electric field gradients (22 atoms, 128 k-points, spin-polarised): 17 s on 16 vCPUs (AMD EPYC)."]}}